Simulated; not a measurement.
{"formula": "C8H16N2O8S2", "space_group": "P2_1/c", "property": "electric field gradients and quadrupole couplings", "method": {"name": "r²SCAN+rVV10", "program": "dft", "known_error": "In our tests on 74 crystals, 83 quadrupole couplings of various elements lay typically 10% from the measured ones, and within 25% four times in five, though small ones can be far off."}, "notes": ["The gradients are for atoms at rest. Vzz is the tensor's principal value of largest size. A coupling is the size of eQVzz/h, for the isotope's tabulated quadrupole moment Q (Stone, IAEA, INDC(NDS)-0833, 2021). A site's number counts its element's sites in the structure's order.", "Our tests had no ²H, and no ¹⁴N in a molecule. Where water or a CH₃, NH₃ or NH₄ group turns, a measured coupling is an average, and can be far smaller.", "The remaining notes are on the crystal's structure and ground state.", "In a crystal of molecules, the gap in r²SCAN+rVV10 was typically 35 to 45% narrower than by G₀W₀ in our tests."], "caution": "Some of these results are doubtful; see the notes after them.", "values": {"sites": {"C1": {"Vzz_1e21_V_per_m2": -3.1, "asymmetry": 0.78}, "C2": {"Vzz_1e21_V_per_m2": -3.14, "asymmetry": 0.79}, "C3": {"Vzz_1e21_V_per_m2": 1.53, "asymmetry": 0.25}, "C4": {"Vzz_1e21_V_per_m2": 1.57, "asymmetry": 0.33}, "H1": {"Vzz_1e21_V_per_m2": 2.7, "asymmetry": 0.04, "isotope": "2H", "quadrupole_coupling_size_MHz": 0.187, "highest_NQR_line_MHz": 0.142}, "H2": {"Vzz_1e21_V_per_m2": 2.67, "asymmetry": 0.04, "isotope": "2H", "quadrupole_coupling_size_MHz": 0.185, "highest_NQR_line_MHz": 0.14}, "H3": {"Vzz_1e21_V_per_m2": 2.65, "asymmetry": 0.04, "isotope": "2H", "quadrupole_coupling_size_MHz": 0.183, "highest_NQR_line_MHz": 0.14}, "H4": {"Vzz_1e21_V_per_m2": 2.66, "asymmetry": 0.04, "isotope": "2H", "quadrupole_coupling_size_MHz": 0.184, "highest_NQR_line_MHz": 0.14}, "H5": {"Vzz_1e21_V_per_m2": 2.0, "asymmetry": 0.2, "isotope": "2H", "quadrupole_coupling_size_MHz": 0.138, "highest_NQR_line_MHz": 0.11}, "H6": {"Vzz_1e21_V_per_m2": 2.28, "asymmetry": 0.18, "isotope": "2H", "quadrupole_coupling_size_MHz": 0.158, "highest_NQR_line_MHz": 0.125}, "H7": {"Vzz_1e21_V_per_m2": 2.83, "asymmetry": 0.05, "isotope": "2H", "quadrupole_coupling_size_MHz": 0.195, "highest_NQR_line_MHz": 0.149}, "H8": {"Vzz_1e21_V_per_m2": 2.78, "asymmetry": 0.06, "isotope": "2H", "quadrupole_coupling_size_MHz": 0.192, "highest_NQR_line_MHz": 0.147}, "O1": {"Vzz_1e21_V_per_m2": 14.3, "asymmetry": 0.86, "isotope": "17O", "quadrupole_coupling_size_MHz": 8.85, "highest_NQR_line_MHz": 2.4}, "O2": {"Vzz_1e21_V_per_m2": 12.6, "asymmetry": 0.13, "isotope": "17O", "quadrupole_coupling_size_MHz": 7.77, "highest_NQR_line_MHz": 2.32}, "O3": {"Vzz_1e21_V_per_m2": 13.1, "asymmetry": 0.18, "isotope": "17O", "quadrupole_coupling_size_MHz": 8.13, "highest_NQR_line_MHz": 2.42}, "O4": {"Vzz_1e21_V_per_m2": 12.8, "asymmetry": 0.06, "isotope": "17O", "quadrupole_coupling_size_MHz": 7.95, "highest_NQR_line_MHz": 2.38}, "N": {"Vzz_1e21_V_per_m2": -2.1, "asymmetry": 0.86, "Vzz_axis": "towards a neighbouring H", "isotope": "14N", "quadrupole_coupling_size_MHz": 1.04, "highest_NQR_line_MHz": 1.0}, "S": {"Vzz_1e21_V_per_m2": 4.63, "asymmetry": 0.19, "isotope": "33S", "quadrupole_coupling_size_MHz": 7.78, "highest_NQR_line_MHz": 3.91}}}, "structure": {"cell": {"a": 7.228, "b": 12.528, "c": 8.947, "beta": 124.55}, "sites": [["C", "4e", 0.0814, 0.0415, 0.1696], ["C", "4e", 0.0877, 0.0355, 0.9063], ["C", "4e", 0.1781, 0.0872, 0.3517], ["C", "4e", 0.1888, 0.0763, 0.8133], ["H", "4e", 0.045, 0.1136, 0.3661], ["H", "4e", 0.0581, 0.1087, 0.6804], ["H", "4e", 0.2673, 0.0105, 0.7878], ["H", "4e", 0.2723, 0.0255, 0.4547], ["H", "4e", 0.2744, 0.1365, 0.1223], ["H", "4e", 0.2481, 0.7478, 0.8466], ["H", "4e", 0.289, 0.154, 0.3787], ["H", "4e", 0.3142, 0.1373, 0.893], ["O", "4e", 0.2141, 0.7096, 0.7333], ["O", "4e", 0.2894, 0.6296, 0.1187], ["O", "4e", 0.2984, 0.6914, 0.5148], ["O", "4e", 0.4066, 0.2504, 0.1798], ["N", "4e", 0.159, 0.0725, 0.0713], ["S", "4e", 0.3565, 0.7402, 0.169]], "relaxed_in": "r²SCAN+rVV10", "starting_structure": "a measured one from the Crystallography Open Database"}, "ground_state": {"method": "r²SCAN+rVV10", "program": "dft", "energy_above_hull_meV_per_atom": 153, "magnetic_order": "none"}, "notes_on_the_results": {"notes": ["By Löwdin's projections, N's p orbital along the axis of Vzz holds 1.36 electrons, and the two across it 1.26 each on average. These counts move charge from anions to cations, so they compare only between sites with like neighbours, and to about 0.03 electron. In our tests an imbalance of under 0.2 electron followed the gradient poorly.", "Where the asymmetry is near 1, Vzz's sign and axis say little."]}, "run_times": {"this_property": ["r²SCAN+rVV10 single point with electric field gradients (72 atoms, 60 k-points): 36 s on 16 vCPUs (AMD EPYC).", "r²SCAN+rVV10 single point (72 atoms, 60 k-points): 47 s on 16 vCPUs (Intel Xeon).", "Together these used 22 vCPU-minutes."]}}